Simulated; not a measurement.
{"formula": "MnAl2I8", "space_group": "C2/m", "property": "electric field gradients and quadrupole couplings", "method": {"name": "r²SCAN+U+rVV10 (U = 1.7 eV on Mn)", "program": "dft", "known_error": "In our tests on 74 crystals, none a known magnet or with a U, 83 quadrupole couplings lay typically 10% from the measured ones, but small ones can be far off, and in four salts with nearly degenerate d orbitals Fe's Mössbauer splittings were mostly 1.6 to 3 times too large."}, "notes": ["The gradients are for atoms at rest. Vzz is the tensor's principal value of largest size. A coupling is the size of eQVzz/h, for the isotope's tabulated quadrupole moment Q (Stone, IAEA, INDC(NDS)-0833, 2021). A site's number counts its element's sites in the structure's order.", "Spin–orbit coupling is left out, which can move the gradients at and beside I. In our tests it moved some heavy elements' by next to nothing, and Bi's in Bi₂Se₃ by over half.", "The gradients are those of the magnetic state, whose order, uneven filling of the orbitals or slight distortion can give a site a gradient or an asymmetry that the structure's symmetry forbids. Where it makes a site's atoms differ, the largest is given. An NQR line leaves out the hyperfine field of that order, which would split it.", "The remaining notes are on the crystal's structure and ground state.", "In our tests on five chlorides and bromides, the gap in r²SCAN with a U was up to 1.5 eV too narrow.", "With spin–orbit coupling a gap in r²SCAN+U+rVV10 is usually too narrow, so it needn't be nearer the real one than the gap without.", "r²SCAN+U+rVV10 can choose the wrong magnetic order, or give one to a crystal that really has none."], "caution": "Some of these results are doubtful; see the notes after them.", "structure": {"cell": {"a": 14.511, "b": 8.704, "c": 6.842, "beta": 91.95}, "sites": [["Mn", "2a", 0, 0, 0], ["Al", "4i", 0.1741, 0, 0.6213], ["I", "4i", 0.1736, 0, 0.2477], ["I", "4i", 0.3393, 0, 0.7378], ["I", "8j", 0.084, 0.2301, 0.757]], "relaxed_in": "r²SCAN+U+rVV10 (U = 1.7 eV on Mn)", "starting_structure": "a calculated one from the Open Quantum Materials Database"}, "values": {"sites": {"Mn": {"Vzz_1e21_V_per_m2": 1.82, "asymmetry": 0.01, "isotope": "55Mn", "quadrupole_coupling_size_MHz": 14.5, "highest_NQR_line_MHz": 4.36}, "Al": {"Vzz_1e21_V_per_m2": -1.03, "asymmetry": 0.69, "isotope": "27Al", "quadrupole_coupling_size_MHz": 3.64, "highest_NQR_line_MHz": 1.01}, "I1": {"Vzz_1e21_V_per_m2": 46.1, "asymmetry": 0.48, "Vzz_axis": "towards a neighbouring Al", "isotope": "127I", "quadrupole_coupling_size_MHz": 768, "highest_NQR_line_MHz": 221}, "I2": {"Vzz_1e21_V_per_m2": 51.4, "asymmetry": 0.0, "Vzz_axis": "towards a neighbouring Al", "isotope": "127I", "quadrupole_coupling_size_MHz": 855, "highest_NQR_line_MHz": 257}, "I3": {"Vzz_1e21_V_per_m2": -37.0, "asymmetry": 0.99, "isotope": "127I", "quadrupole_coupling_size_MHz": 616, "highest_NQR_line_MHz": 163}}}, "ground_state": {"method": "r²SCAN+U+rVV10", "program": "dft", "energy_above_hull_meV_per_atom": 0, "magnetic_order": "antiferromagnetic"}, "notes_on_the_results": {"notes": ["By Löwdin's projections, I1's p orbital along the axis of Vzz holds 1.54 electrons, and the two across it 1.88 each on average; I2's p orbital along the axis of Vzz holds 1.52 electrons, and the two across it 1.90 each on average; I3's p orbital along the axis of Vzz holds 1.91 electrons, and the two across it 1.68 each on average. These counts move charge from anions to cations, so they compare only between sites with like neighbours, and to about 0.03 electron. In our tests such counts followed large changes of a gradient, but not always those of about 10%.", "Where the asymmetry is near 1, Vzz's sign and axis say little.", "The remaining notes are on the crystal's structure and ground state.", "The crystal's relaxation moved far from the starting structure.", "The ground state's band edges weren't searched for again with spin–orbit coupling, so its gap with that may be too wide."]}, "run_times": {"this_property": ["r²SCAN+U+rVV10 single point with electric field gradients (22 atoms, 45 k-points, spin-polarised): 31 s on 16 vCPUs (AMD EPYC).", "r²SCAN+U+rVV10 single point (22 atoms, 45 k-points, spin-polarised): 56 s on 16 vCPUs (AMD EPYC).", "Together these used 23 vCPU-minutes."]}}